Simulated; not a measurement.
{"formula": "SrAg4In6", "space_group": "P-6m2", "property": "Bader charges", "method": {"name": "r²SCAN, with Bader's analysis of the density", "program": "our DFT code", "known_error": "In our tests on over 100 crystals, our DFT code's and VASP's mean charges of an element differed by 0.01 e in the median, and by about 0.3 e at most, in perchlorates, where our DFT code's match a calculation with all the electrons."}, "notes": ["Sites are numbered by element in the order of the structure's list, and are given only where an element's atoms differ by 0.05 e or more.", "A Bader charge is not an oxidation state: in a salt it's usually smaller, and in an alloy it also counts how the atoms share the space.", "Our own script averages the atoms' charges, and gives any maximum of the density on a bond between two like atoms of a non-metal or metalloid to those atoms.", "Electrons between the atoms, as in an electride, count as an atom's unless the density has a maximum there."], "values": {"mean_charges_e": {"Sr": 1.43, "Ag": -0.54, "In": 0.12}, "charges_of_unlike_sites_e": {"Ag1": -0.64, "Ag2": -0.5, "In1": 0.19, "In2": 0.05}, "mean_basin_volumes_Å3": {"Sr": 22.0, "Ag": 22.7, "In": 24.2}}, "structure": {"cell": {"a": 8.068, "c": 4.578}, "sites": [["Sr", "1a", 0, 0, 0], ["Ag", "1c", "1/3", "2/3", 0], ["Ag", "3k", 0.7919, 0.2081, 0.5], ["In", "3j", 0.5354, 0.4646, 0], ["In", "3k", 0.1985, 0.8015, 0.5]], "relaxed_in": "r²SCAN", "starting_structure": "a calculated one from the Alexandria database"}, "ground_state": {"method": "r²SCAN", "program": "our DFT code", "energy_above_hull_meV_per_atom": 25, "magnetic_order": "none"}, "run_times": {"this_property": ["Our DFT code, r²SCAN single point with Bader charges (11 atoms, 396 k-points): 45 s on 4 vCPUs (AMD EPYC)."]}}